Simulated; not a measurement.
{"formula": "Rb4Mg2PbSn", "space_group": "Amm2", "property": "orbital make-up of the electronic states", "method": {"name": "r²SCAN, with Löwdin's projections of the states", "program": "our DFT code", "known_error": "In our tests on 61 crystals, our DFT code and VASP agreed within 0.05 eV on a centre and 1 point on a share nine times in ten, but another choice of orbitals often changes a share by 10 to 60% of itself, and typically moves a centre by 0.1 eV, or by 0.3 for an early metal's d and 0.7 for a metal's p."}, "notes": ["Our DFT code projects the states on free atoms' orbitals, made orthogonal by Löwdin's method, and our own script averages over energy, so counts and shares are approximate.", "A shell's centre is the mean energy of the middle 80% of its filled states, over all its element's atoms, and its marks are the means around their 10% and 90% points. Its count includes its share of the bonds, so a formally empty shell has one too.", "Energies are from the valence-band top, and states are counted down to −17 eV. A shell may have gaps between its marks, so its centre is a mean and needn't be a level. Weight in a distant band can pull a mark far out, and the centre too.", "The shares of the highest filled and the lowest empty state are means over any states that are degenerate with them. Those within 0.3 eV can differ, since a flatter band nearby can outweigh that state.", "These states are calculated without spin–orbit coupling, which would split Pb 6p, Rb 4p and Sn 5p.", "The remaining notes are on the crystal's structure and ground state.", "Without spin–orbit coupling, the gap in r²SCAN of a compound of Pb, Bi or Po can be far wider than the real one, as it is in PbTe and Bi₂Te₃."], "caution": "Some of these results are doubtful; see the notes after them.", "values": {"filled_shells": {"Rb 4p": {"electrons_per_atom": 6.0, "centre_eV": -12.58, "lower_mark_eV": -12.7, "upper_mark_eV": -12.4}, "Pb 6s": {"electrons_per_atom": 1.8, "centre_eV": -7.91, "lower_mark_eV": -8.0, "upper_mark_eV": -6.0}, "Pb 6p": {"electrons_per_atom": 4.0, "centre_eV": -0.79, "lower_mark_eV": -2.3, "upper_mark_eV": -0.2}, "Sn 5s": {"electrons_per_atom": 1.7, "centre_eV": -6.45, "lower_mark_eV": -6.6, "upper_mark_eV": -4.0}, "Sn 5p": {"electrons_per_atom": 4.1, "centre_eV": -0.81, "lower_mark_eV": -2.3, "upper_mark_eV": -0.2}}, "shares_within_0.3_eV_of_the_valence_band_top_percent": {"Pb 6p": 44, "Sn 5p": 40, "the rest": 15}, "shares_within_0.3_eV_of_the_conduction_band_bottom_percent": {"Sn 5p": 10, "Pb 6p": 8, "Sn 5s": 4, "Pb 6s": 3, "the rest": 74}, "shares_of_the_highest_filled_state_percent": {"Sn 5p": 45, "Pb 6p": 45, "the rest": 10}, "shares_of_the_lowest_empty_state_percent": {"Sn 5s": 12, "Pb 6s": 10, "Pb 6p": 7, "Sn 5p": 6, "the rest": 65}}, "structure": {"cell": {"a": 6.723, "b": 11.582, "c": 8.994}, "sites": [["Rb", "4d", 0, 0.1688, 0], ["Rb", "4e", 0.5, 0.1706, 0.2731], ["Mg", "4c", 0.2511, 0, 0.6397], ["Pb", "2a", 0, 0, 0.387], ["Sn", "2b", 0.5, 0, 0.8881]], "relaxed_in": "r²SCAN", "starting_structure": "a calculated one from the Open Quantum Materials Database"}, "ground_state": {"method": "r²SCAN", "program": "our DFT code", "energy_above_hull_meV_per_atom": 0, "magnetic_order": "none"}, "notes_on_the_results": {"notes": ["The highest energy at which Rb 4p holds most of the states is −12.40 eV, and the next band begins 4.40 eV above that.", "The rest of the states lies in shells that aren't named, such as most elements' outer s, or in no orbital, as between the atoms. At the conduction-band bottom it is so large that the named shells are a poor description. Most metals' empty p shells aren't projected on, so their neighbours' counts and shares take in part of that weight."]}, "run_times": {"this_property": ["Our DFT code, r²SCAN single point with density of states (8 atoms, 80 k-points, 576-point k-mesh for the density of states): 48 s on 16 vCPUs (Intel Xeon)."]}}